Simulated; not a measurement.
{"material": "amorphous Ho₀.₈Zr₀.₂O₁.₃₇N₀.₁₅ on GaN", "family": "amorphous insulators on GaN and silicon carbide", "design": {"channel": "GaN", "host": "Ho", "guest": "Zr", "share": 0.2, "nitrogen": 0.1}, "what": "one periodic stack of amorphous Ho₀.₈Zr₀.₂O₁.₃₇N₀.₁₅ and GaN(0001), with two interfaces", "formula": "Ga120Ho33Zr8H18N127O64", "method": "Quenched from the melt with the learned potential PET-MAD, and partly relaxed in r²SCAN (our DFT code) with the channel's inner planes held. The barriers use this stack's line-up, HSE06 edges for the channel, and dielectric-dependent PBE0 edges for the vibrating glass. The channel is two mirrored halves, whose backs are capped with hydrogen and face each other across a gap.", "check_against_measurements": {"summary": "Barriers for holes were compared with 18 photoemission values from three groups, mostly of simple oxides on GaN. A change of insulator within one group's values was 0.63 eV off, against 1.03 eV for predicting no change, but among the metal oxides alone it was hardly better than predicting no change. Barriers for electrons failed the same check (1.6 eV off, no better than no change), and oxynitrides, the interface's own dipole and the other properties are unchecked.", "properties": {"barrier for holes": {"bar": "missed, with an error in a change of 0.63 eV, where 0.5 was allowed and predicting no change gives 1.03", "least_change_taken_as_resolved": "0.65 eV"}}, "failed": {"barrier for electrons": "an error in a change of 1.63 eV, against a bar of 0.50 and 1.60 for predicting no change"}}, "caveats": ["The learned potential treated Ho as Y. DFT has Ho with its 4f shell in the core, so the edges leave out any 4f levels.", "The hybrid's gaps of these glasses can miss those of real films by about 2 eV either way. Silica's is 9.9 eV against a measured 8.9 (Afanas'ev and Stesmans, 2000), and MgO's barriers on GaN are 2.3 eV for holes and 0.1 for electrons, against a measured 1.2 and 2.8 (Supardan and colleagues, 2019)."], "caution": "Some of these results are doubtful; see the notes after them.", "quench_ps": 13.8, "barriers_ev": {"electrons": 0.793, "holes": 0.831}, "r2scan_gap_at_one_k_point_ev": 2.324, "largest_force_left_ev_angstrom": 0.107, "structure_from_learned_potential": {"lattice_angstrom": [[9.567, 5.524, 0.0], [-9.567, 5.524, 0.0], [0.0, 0.0, 46.049]], "sites_fractional": [["Ga", 0.018, 0.5108, 0.6099], ["Ga", 0.1661, 0.847, 0.6086], ["Ga", 0.9781, 0.9877, 0.6084], ["Ga", 0.1669, 0.3288, 0.6101], ["Ga", 0.3049, 0.6531, 0.6065], ["Ga", 0.3296, 0.1691, 0.6121], ["Ga", 0.4976, 0.5073, 0.6104], ["Ga", 0.6567, 0.8315, 0.6114], ["Ga", 0.4999, 0.9976, 0.61], ["Ga", 0.6656, 0.3324, 0.6091], ["Ga", 0.8369, 0.6603, 0.6082], ["Ga", 0.8366, 0.1744, 0.6096], ["N", 0.1608, 0.6811, 0.5919], ["N", 0.3386, 0.0088, 0.5963], ["N", 0.1574, 0.1565, 0.5966], ["N", 0.3284, 0.4979, 0.5949], ["N", 0.4865, 0.8231, 0.5966], ["N", 0.4967, 0.3372, 0.5972], ["N", 0.6691, 0.6697, 0.5969], ["N", 0.8188, 0.9995, 0.5951], ["N", 0.6648, 0.1647, 0.5958], ["N", 0.8384, 0.4939, 0.5956], ["N", 0.9948, 0.8322, 0.5942], ["N", 0.005, 0.3375, 0.5956], ["Ga", 0.1655, 0.6683, 0.5511], ["Ga", 0.3343, 0.0014, 0.5534], ["Ga", 0.1658, 0.1651, 0.5537], ["Ga", 0.3329, 0.4992, 0.5527], ["Ga", 0.4987, 0.8322, 0.5534], ["Ga", 0.4991, 0.3335, 0.5539], ["Ga", 0.6672, 0.6675, 0.5537], ["Ga", 0.8311, 0.9999, 0.5529], ["Ga", 0.6667, 0.1662, 0.5532], ["Ga", 0.8346, 0.4989, 0.5531], ["Ga", 0.9998, 0.8331, 0.5524], ["Ga", 0.0008, 0.334, 0.5532], ["N", 0.0, 0.5, 0.539], ["N", 0.1667, 0.8333, 0.539], ["N", 0.0, 0.0, 0.539], ["N", 0.1667, 0.3333, 0.539], ["N", 0.3333, 0.6667, 0.539], ["N", 0.3333, 0.1667, 0.539], ["N", 0.5, 0.5, 0.539], ["N", 0.6667, 0.8333, 0.539], ["N", 0.5, 0.0, 0.539], ["N", 0.6667, 0.3333, 0.539], ["N", 0.8333, 0.6667, 0.539], ["N", 0.8333, 0.1667, 0.539], ["Ga", 0.0, 0.5, 0.4965], ["Ga", 0.1667, 0.8333, 0.4965], ["Ga", 0.0, 0.0, 0.4965], ["Ga", 0.1667, 0.3333, 0.4965], ["Ga", 0.3333, 0.6667, 0.4965], ["Ga", 0.3333, 0.1667, 0.4965], ["Ga", 0.5, 0.5, 0.4965], ["Ga", 0.6667, 0.8333, 0.4965], ["Ga", 0.5, 0.0, 0.4965], ["Ga", 0.6667, 0.3333, 0.4965], ["Ga", 0.8333, 0.6667, 0.4965], ["Ga", 0.8333, 0.1667, 0.4965], ["N", 0.1667, 0.6667, 0.4826], ["N", 0.3333, 1.0, 0.4826], ["N", 0.1667, 0.1667, 0.4826], ["N", 0.3333, 0.5, 0.4826], ["N", 0.5, 0.8333, 0.4826], ["N", 0.5, 0.3333, 0.4826], ["N", 0.6667, 0.6667, 0.4826], ["N", 0.8333, 1.0, 0.4826], ["N", 0.6667, 0.1667, 0.4826], ["N", 0.8333, 0.5, 0.4826], ["N", 0.0, 0.8333, 0.4826], ["N", 1.0, 0.3333, 0.4826], ["Ga", 0.1667, 0.6667, 0.4401], ["Ga", 0.3333, 1.0, 0.4401], ["Ga", 0.1667, 0.1667, 0.4401], ["Ga", 0.3333, 0.5, 0.4401], ["Ga", 0.5, 0.8333, 0.4401], ["Ga", 0.5, 0.3333, 0.4401], ["Ga", 0.6667, 0.6667, 0.4401], ["Ga", 0.8333, 1.0, 0.4401], ["Ga", 0.6667, 0.1667, 0.4401], ["Ga", 0.8333, 0.5, 0.4401], ["Ga", 0.0, 0.8333, 0.4401], ["Ga", 1.0, 0.3333, 0.4401], ["N", 0.0, 0.5, 0.4262], ["N", 0.1667, 0.8333, 0.4262], ["N", 0.0, 0.0, 0.4262], ["N", 0.1667, 0.3333, 0.4262], ["N", 0.3333, 0.6667, 0.4262], ["N", 0.3333, 0.1667, 0.4262], ["N", 0.5, 0.5, 0.4262], ["N", 0.6667, 0.8333, 0.4262], ["N", 0.5, 0.0, 0.4262], ["N", 0.6667, 0.3333, 0.4262], ["N", 0.8333, 0.6667, 0.4262], ["N", 0.8333, 0.1667, 0.4262], ["Ga", 0.0, 0.5, 0.3837], ["Ga", 0.1667, 0.8333, 0.3837], ["Ga", 0.0, 0.0, 0.3837], ["Ga", 0.1667, 0.3333, 0.3837], ["Ga", 0.3333, 0.6667, 0.3837], ["Ga", 0.3333, 0.1667, 0.3837], ["Ga", 0.5, 0.5, 0.3837], ["Ga", 0.6667, 0.8333, 0.3837], ["Ga", 0.5, 0.0, 0.3837], ["Ga", 0.6667, 0.3333, 0.3837], ["Ga", 0.8333, 0.6667, 0.3837], ["Ga", 0.8333, 0.1667, 0.3837], ["N", 0.1667, 0.6667, 0.3698], ["N", 0.3333, 1.0, 0.3698], ["N", 0.1667, 0.1667, 0.3698], ["N", 0.3333, 0.5, 0.3698], ["N", 0.5, 0.8333, 0.3698], ["N", 0.5, 0.3333, 0.3698], ["N", 0.6667, 0.6667, 0.3698], ["N", 0.8333, 1.0, 0.3698], ["N", 0.6667, 0.1667, 0.3698], ["N", 0.8333, 0.5, 0.3698], ["N", 0.0, 0.8333, 0.3698], ["N", 1.0, 0.3333, 0.3698], ["H", 0.3333, 1.0, 0.3476], ["H", 0.1667, 0.1667, 0.3476], ["H", 0.3333, 0.5, 0.3476], ["H", 0.5, 0.8333, 0.3476], ["H", 0.6667, 0.6667, 0.3476], ["H", 0.6667, 0.1667, 0.3476], ["H", 0.8333, 0.5, 0.3476], ["H", 0.0, 0.8333, 0.3476], ["H", 1.0, 0.3333, 0.3476], ["Ga", 0.0055, 0.5009, 0.9959], ["Ga", 0.1703, 0.8362, 0.9998], ["Ga", 0.9876, 0.9823, 0.001], ["Ga", 0.1729, 0.3355, 0.998], ["Ga", 0.3441, 0.672, 0.9974], ["Ga", 0.3364, 0.1696, 0.0036], ["Ga", 0.5057, 0.5023, 0.0011], ["Ga", 0.6882, 0.8333, 0.001], ["Ga", 0.5044, 0.006, 0.9993], ["Ga", 0.6733, 0.3422, 0.9972], ["Ga", 0.8389, 0.6871, 0.0016], ["Ga", 0.8391, 0.1637, 0.0006], ["N", 0.1729, 0.6683, 0.0113], ["N", 0.3375, 0.0008, 0.0146], ["N", 0.1605, 0.1613, 0.0124], ["N", 0.3377, 0.5031, 0.0133], ["N", 0.5137, 0.8395, 0.0112], ["N", 0.5068, 0.3358, 0.0146], ["N", 0.6647, 0.6624, 0.017], ["N", 0.8376, 0.0042, 0.017], ["N", 0.6727, 0.1733, 0.0122], ["N", 0.8417, 0.5115, 0.0111], ["N", 0.0114, 0.835, 0.0169], ["N", 0.0052, 0.336, 0.0125], ["Ga", 0.167, 0.6663, 0.0549], ["Ga", 0.3335, 0.9992, 0.0567], ["Ga", 0.1645, 0.166, 0.0558], ["Ga", 0.3339, 0.5007, 0.0558], ["Ga", 0.502, 0.834, 0.0552], ["Ga", 0.5024, 0.3347, 0.0567], ["Ga", 0.6661, 0.6659, 0.0579], ["Ga", 0.8337, 0.0007, 0.0579], ["Ga", 0.6675, 0.168, 0.0555], ["Ga", 0.835, 0.5018, 0.0549], ["Ga", 0.0016, 0.8336, 0.0578], ["Ga", 0.0011, 0.3342, 0.0554], ["N", 0.0, 0.5, 0.0703], ["N", 0.1667, 0.8333, 0.0703], ["N", 0.0, 0.0, 0.0703], ["N", 0.1667, 0.3333, 0.0703], ["N", 0.3333, 0.6667, 0.0703], ["N", 0.3333, 0.1667, 0.0703], ["N", 0.5, 0.5, 0.0703], ["N", 0.6667, 0.8333, 0.0703], ["N", 0.5, 0.0, 0.0703], ["N", 0.6667, 0.3333, 0.0703], ["N", 0.8333, 0.6667, 0.0703], ["N", 0.8333, 0.1667, 0.0703], ["Ga", 0.0, 0.5, 0.1128], ["Ga", 0.1667, 0.8333, 0.1128], ["Ga", 0.0, 0.0, 0.1128], ["Ga", 0.1667, 0.3333, 0.1128], ["Ga", 0.3333, 0.6667, 0.1128], ["Ga", 0.3333, 0.1667, 0.1128], ["Ga", 0.5, 0.5, 0.1128], ["Ga", 0.6667, 0.8333, 0.1128], ["Ga", 0.5, 0.0, 0.1128], ["Ga", 0.6667, 0.3333, 0.1128], ["Ga", 0.8333, 0.6667, 0.1128], ["Ga", 0.8333, 0.1667, 0.1128], ["N", 0.1667, 0.6667, 0.1267], ["N", 0.3333, 1.0, 0.1267], ["N", 0.1667, 0.1667, 0.1267], ["N", 0.3333, 0.5, 0.1267], ["N", 0.5, 0.8333, 0.1267], ["N", 0.5, 0.3333, 0.1267], ["N", 0.6667, 0.6667, 0.1267], ["N", 0.8333, 1.0, 0.1267], ["N", 0.6667, 0.1667, 0.1267], ["N", 0.8333, 0.5, 0.1267], ["N", 0.0, 0.8333, 0.1267], ["N", 1.0, 0.3333, 0.1267], ["Ga", 0.1667, 0.6667, 0.1692], ["Ga", 0.3333, 1.0, 0.1692], ["Ga", 0.1667, 0.1667, 0.1692], ["Ga", 0.3333, 0.5, 0.1692], ["Ga", 0.5, 0.8333, 0.1692], ["Ga", 0.5, 0.3333, 0.1692], ["Ga", 0.6667, 0.6667, 0.1692], ["Ga", 0.8333, 1.0, 0.1692], ["Ga", 0.6667, 0.1667, 0.1692], ["Ga", 0.8333, 0.5, 0.1692], ["Ga", 0.0, 0.8333, 0.1692], ["Ga", 1.0, 0.3333, 0.1692], ["N", 0.0, 0.5, 0.1831], ["N", 0.1667, 0.8333, 0.1831], ["N", 0.0, 0.0, 0.1831], ["N", 0.1667, 0.3333, 0.1831], ["N", 0.3333, 0.6667, 0.1831], ["N", 0.3333, 0.1667, 0.1831], ["N", 0.5, 0.5, 0.1831], ["N", 0.6667, 0.8333, 0.1831], ["N", 0.5, 0.0, 0.1831], ["N", 0.6667, 0.3333, 0.1831], ["N", 0.8333, 0.6667, 0.1831], ["N", 0.8333, 0.1667, 0.1831], ["Ga", 0.0, 0.5, 0.2256], ["Ga", 0.1667, 0.8333, 0.2256], ["Ga", 0.0, 0.0, 0.2256], ["Ga", 0.1667, 0.3333, 0.2256], ["Ga", 0.3333, 0.6667, 0.2256], ["Ga", 0.3333, 0.1667, 0.2256], ["Ga", 0.5, 0.5, 0.2256], ["Ga", 0.6667, 0.8333, 0.2256], ["Ga", 0.5, 0.0, 0.2256], ["Ga", 0.6667, 0.3333, 0.2256], ["Ga", 0.8333, 0.6667, 0.2256], ["Ga", 0.8333, 0.1667, 0.2256], ["N", 0.1667, 0.6667, 0.2395], ["N", 0.3333, 1.0, 0.2395], ["N", 0.1667, 0.1667, 0.2395], ["N", 0.3333, 0.5, 0.2395], ["N", 0.5, 0.8333, 0.2395], ["N", 0.5, 0.3333, 0.2395], ["N", 0.6667, 0.6667, 0.2395], ["N", 0.8333, 1.0, 0.2395], ["N", 0.6667, 0.1667, 0.2395], ["N", 0.8333, 0.5, 0.2395], ["N", 0.0, 0.8333, 0.2395], ["N", 1.0, 0.3333, 0.2395], ["H", 0.3333, 1.0, 0.2616], ["H", 0.1667, 0.1667, 0.2616], ["H", 0.3333, 0.5, 0.2616], ["H", 0.5, 0.8333, 0.2616], ["H", 0.6667, 0.6667, 0.2616], ["H", 0.6667, 0.1667, 0.2616], ["H", 0.8333, 0.5, 0.2616], ["H", 0.0, 0.8333, 0.2616], ["H", 1.0, 0.3333, 0.2616], ["O", 0.4195, 0.8932, 0.8361], ["N", 0.5873, 0.4716, 0.7929], ["Ho", 0.2614, 0.7982, 0.8676], ["Ho", 0.3748, 0.3702, 0.6787], ["O", 0.2161, 0.0083, 0.7119], ["Ho", 0.9215, 0.4744, 0.8712], ["O", 0.7043, 0.3652, 0.9572], ["Zr", 0.7421, 0.0686, 0.8033], ["O", 0.9073, 0.9352, 0.6463], ["O", 0.7323, 0.2749, 0.8905], ["Zr", 0.711, 0.3701, 0.6878], ["Ho", 0.6908, 0.3638, 0.8134], ["O", 0.2533, 0.1423, 0.7927], ["O", 0.8625, 0.1963, 0.6496], ["O", 0.9959, 0.312, 0.8969], ["O", 0.3651, 0.7056, 0.8956], ["O", 0.6203, 0.8178, 0.6527], ["O", 0.6592, 0.3153, 0.6486], ["O", 0.0423, 0.0374, 0.7544], ["Ho", 0.7351, 0.5691, 0.9336], ["O", 0.9429, 0.8069, 0.6957], ["N", 0.4778, 0.2412, 0.8382], ["O", 0.8272, 0.249, 0.8335], ["O", 0.9439, 0.1733, 0.7874], ["O", 0.837, 0.1233, 0.9613], ["Ho", 0.363, 0.699, 0.8083], ["O", 0.2468, 0.8024, 0.7881], ["Ho", 0.5885, 0.4762, 0.7455], ["Ho", 0.0297, 0.0433, 0.8072], ["Ho", 0.3774, 0.3622, 0.8157], ["O", 0.0088, 0.4682, 0.9558], ["O", 0.3566, 0.6887, 0.9573], ["O", 0.8507, 0.6343, 0.6475], ["Ho", 0.8333, 0.9479, 0.9329], ["O", 0.9149, 0.8114, 0.7937], ["O", 0.5963, 0.8377, 0.7919], ["O", 0.034, 0.6937, 0.7432], ["Ho", 0.0471, 0.6962, 0.6737], ["Ho", 0.5117, 0.2248, 0.8839], ["O", 0.6919, 0.0023, 0.9099], ["O", 0.4473, 0.58, 0.8337], ["Zr", 0.2713, 0.4769, 0.7425], ["Ho", 0.606, 0.1473, 0.7416], ["O", 0.641, 0.5075, 0.6964], ["Ho", 0.9018, 0.7913, 0.8747], ["Ho", 0.0547, 0.3805, 0.8143], ["O", 0.1841, 0.3133, 0.6496], ["N", 0.3152, 0.4317, 0.9028], ["Ho", 0.8254, 0.2826, 0.9357], ["Zr", 0.9412, 0.4852, 0.7428], ["Ho", 0.5137, 0.6111, 0.8807], ["Ho", 0.1534, 0.2315, 0.8844], ["Zr", 0.2567, 0.1365, 0.7467], ["Zr", 0.3877, 0.3613, 0.9353], ["Ho", 0.4827, 0.8687, 0.9268], ["Ho", 0.3675, 0.6924, 0.6688], ["Ho", 0.7053, 0.0269, 0.676], ["O", 0.5635, 0.4309, 0.9051], ["Ho", 0.0826, 0.0302, 0.6741], ["N", 0.1612, 0.5762, 0.6444], ["Ho", 0.3723, 0.0223, 0.6774], ["O", 0.0614, 0.3931, 0.7364], ["O", 0.9404, 0.4694, 0.7862], ["O", 0.7103, 0.7069, 0.8544], ["O", 0.732, 0.3913, 0.7417], ["O", 0.1547, 0.8712, 0.9603], ["O", 0.9307, 0.4855, 0.6949], ["O", 0.3228, 0.1702, 0.6538], ["O", 0.4693, 0.0108, 0.9592], ["O", 0.1008, 0.8574, 0.847], ["O", 0.7874, 0.2109, 0.7083], ["Ho", 0.82, 0.1208, 0.8732], ["O", 0.3834, 0.0545, 0.7572], ["O", 0.9604, 0.0193, 0.8931], ["O", 0.9138, 0.6259, 0.9007], ["O", 0.2947, 0.5126, 0.6973], ["O", 0.5157, 0.9357, 0.7187], ["O", 0.2496, 0.4654, 0.7874], ["O", 0.5246, 0.2115, 0.7033], ["O", 0.5408, 0.5125, 0.9613], ["O", 0.4938, 0.5398, 0.6501], ["O", 0.3521, 0.1929, 0.9637], ["O", 0.3019, 0.1696, 0.9088], ["Zr", 0.307, 0.0244, 0.9398], ["O", 0.5056, 0.9791, 0.6507], ["Ho", 0.9178, 0.8172, 0.7423], ["Ho", 0.2822, 0.8327, 0.7405], ["N", 0.837, 0.8289, 0.9732], ["O", 0.2204, 0.3635, 0.9586], ["O", 0.8229, 0.9954, 0.8332], ["O", 0.1674, 0.8893, 0.6483], ["O", 0.3884, 0.691, 0.7496], ["Ho", 0.6816, 0.6946, 0.809], ["Ho", 0.7408, 0.7188, 0.6708], ["Ho", 0.0307, 0.6908, 0.8103], ["O", 0.7216, 0.0425, 0.7583], ["O", 0.1397, 0.2458, 0.8373], ["O", 0.3783, 0.9721, 0.903], ["O", 0.7154, 0.7392, 0.9125], ["N", 0.3542, 0.3477, 0.7363], ["N", 0.1298, 0.5881, 0.8407], ["Ho", 0.9288, 0.1472, 0.7364], ["O", 0.2606, 0.7807, 0.6934], ["Zr", 0.606, 0.8411, 0.7446], ["O", 0.7674, 0.9215, 0.7127], ["Ho", 0.2039, 0.5165, 0.9291], ["Ho", 0.3862, 0.0416, 0.8084], ["Ho", 0.0465, 0.3566, 0.6761], ["O", 0.6098, 0.1482, 0.7928], ["O", 0.8417, 0.5494, 0.8377], ["O", 0.684, 0.7047, 0.7496], ["O", 0.0702, 0.1892, 0.7002]]}, "structure_after_r2scan": {"lattice_angstrom": [[9.567, 5.524, 0.0], [-9.567, 5.524, 0.0], [0.0, 0.0, 46.049]], "sites_fractional": [["Ga", 0.0172, 0.5106, 0.6104], ["Ga", 0.1645, 0.8452, 0.6091], ["Ga", 0.9774, 0.9871, 0.6089], ["Ga", 0.1665, 0.3292, 0.6102], ["Ga", 0.3045, 0.6528, 0.607], ["Ga", 0.328, 0.1677, 0.6123], ["Ga", 0.4979, 0.5057, 0.6107], ["Ga", 0.6559, 0.8303, 0.6118], ["Ga", 0.4992, 0.9969, 0.6105], ["Ga", 0.6652, 0.3317, 0.6093], ["Ga", 0.8368, 0.6605, 0.6082], ["Ga", 0.8358, 0.1733, 0.61], ["N", 0.1602, 0.6805, 0.592], ["N", 0.3373, 0.0073, 0.5968], ["N", 0.1566, 0.1564, 0.5968], ["N", 0.3289, 0.4982, 0.5951], ["N", 0.4862, 0.823, 0.5969], ["N", 0.4958, 0.3355, 0.5972], ["N", 0.6688, 0.6692, 0.597], ["N", 0.8184, 0.9989, 0.5953], ["N", 0.6641, 0.1638, 0.596], ["N", 0.8375, 0.4936, 0.5957], ["N", 0.9949, 0.8324, 0.5943], ["N", 0.0041, 0.3371, 0.5958], ["Ga", 0.1654, 0.6684, 0.5513], ["Ga", 0.3342, 0.0013, 0.5537], ["Ga", 0.1655, 0.1649, 0.5538], ["Ga", 0.3329, 0.4993, 0.5529], ["Ga", 0.4984, 0.8321, 0.5536], ["Ga", 0.4989, 0.3333, 0.554], ["Ga", 0.6671, 0.6676, 0.5538], ["Ga", 0.8309, 0.9999, 0.5531], ["Ga", 0.6666, 0.1661, 0.5535], ["Ga", 0.8347, 0.4989, 0.5532], ["Ga", 0.9999, 0.8333, 0.5526], ["Ga", 0.0007, 0.334, 0.5533], ["N", 0.0, 0.5, 0.539], ["N", 0.1667, 0.8333, 0.539], ["N", 0.0, 0.0, 0.539], ["N", 0.1667, 0.3333, 0.539], ["N", 0.3333, 0.6667, 0.539], ["N", 0.3333, 0.1667, 0.539], ["N", 0.5, 0.5, 0.539], ["N", 0.6667, 0.8333, 0.539], ["N", 0.5, 0.0, 0.539], ["N", 0.6667, 0.3333, 0.539], ["N", 0.8333, 0.6667, 0.539], ["N", 0.8333, 0.1667, 0.539], ["Ga", 0.0, 0.5, 0.4965], ["Ga", 0.1667, 0.8333, 0.4965], ["Ga", 0.0, 0.0, 0.4965], ["Ga", 0.1667, 0.3333, 0.4965], ["Ga", 0.3333, 0.6667, 0.4965], ["Ga", 0.3333, 0.1667, 0.4965], ["Ga", 0.5, 0.5, 0.4965], ["Ga", 0.6667, 0.8333, 0.4965], ["Ga", 0.5, 0.0, 0.4965], ["Ga", 0.6667, 0.3333, 0.4965], ["Ga", 0.8333, 0.6667, 0.4965], ["Ga", 0.8333, 0.1667, 0.4965], ["N", 0.1667, 0.6667, 0.4826], ["N", 0.3333, 1.0, 0.4826], ["N", 0.1667, 0.1667, 0.4826], ["N", 0.3333, 0.5, 0.4826], ["N", 0.5, 0.8333, 0.4826], ["N", 0.5, 0.3333, 0.4826], ["N", 0.6667, 0.6667, 0.4826], ["N", 0.8333, 1.0, 0.4826], ["N", 0.6667, 0.1667, 0.4826], ["N", 0.8333, 0.5, 0.4826], ["N", 0.0, 0.8333, 0.4826], ["N", 1.0, 0.3333, 0.4826], ["Ga", 0.1667, 0.6667, 0.4401], ["Ga", 0.3333, 1.0, 0.4401], ["Ga", 0.1667, 0.1667, 0.4401], ["Ga", 0.3333, 0.5, 0.4401], ["Ga", 0.5, 0.8333, 0.4401], ["Ga", 0.5, 0.3333, 0.4401], ["Ga", 0.6667, 0.6667, 0.4401], ["Ga", 0.8333, 1.0, 0.4401], ["Ga", 0.6667, 0.1667, 0.4401], ["Ga", 0.8333, 0.5, 0.4401], ["Ga", 0.0, 0.8333, 0.4401], ["Ga", 1.0, 0.3333, 0.4401], ["N", 0.0, 0.5, 0.4262], ["N", 0.1667, 0.8333, 0.4262], ["N", 0.0, 0.0, 0.4262], ["N", 0.1667, 0.3333, 0.4262], ["N", 0.3333, 0.6667, 0.4262], ["N", 0.3333, 0.1667, 0.4262], ["N", 0.5, 0.5, 0.4262], ["N", 0.6667, 0.8333, 0.4262], ["N", 0.5, 0.0, 0.4262], ["N", 0.6667, 0.3333, 0.4262], ["N", 0.8333, 0.6667, 0.4262], ["N", 0.8333, 0.1667, 0.4262], ["Ga", 0.0, 0.5, 0.3837], ["Ga", 0.1667, 0.8333, 0.3837], ["Ga", 0.0, 0.0, 0.3837], ["Ga", 0.1667, 0.3333, 0.3837], ["Ga", 0.3333, 0.6667, 0.3837], ["Ga", 0.3333, 0.1667, 0.3837], ["Ga", 0.5, 0.5, 0.3837], ["Ga", 0.6667, 0.8333, 0.3837], ["Ga", 0.5, 0.0, 0.3837], ["Ga", 0.6667, 0.3333, 0.3837], ["Ga", 0.8333, 0.6667, 0.3837], ["Ga", 0.8333, 0.1667, 0.3837], ["N", 0.1667, 0.6667, 0.3698], ["N", 0.3333, 1.0, 0.3698], ["N", 0.1667, 0.1667, 0.3698], ["N", 0.3333, 0.5, 0.3698], ["N", 0.5, 0.8333, 0.3698], ["N", 0.5, 0.3333, 0.3698], ["N", 0.6667, 0.6667, 0.3698], ["N", 0.8333, 1.0, 0.3698], ["N", 0.6667, 0.1667, 0.3698], ["N", 0.8333, 0.5, 0.3698], ["N", 0.0, 0.8333, 0.3698], ["N", 1.0, 0.3333, 0.3698], ["H", 0.3333, 1.0, 0.3476], ["H", 0.1667, 0.1667, 0.3476], ["H", 0.3333, 0.5, 0.3476], ["H", 0.5, 0.8333, 0.3476], ["H", 0.6667, 0.6667, 0.3476], ["H", 0.6667, 0.1667, 0.3476], ["H", 0.8333, 0.5, 0.3476], ["H", 0.0, 0.8333, 0.3476], ["H", 1.0, 0.3333, 0.3476], ["Ga", 0.005, 0.4995, 0.9953], ["Ga", 0.1689, 0.8351, 0.9998], ["Ga", 0.9864, 0.9822, 0.0007], ["Ga", 0.1725, 0.3349, 0.9978], ["Ga", 0.3431, 0.6709, 0.9969], ["Ga", 0.336, 0.1687, 0.0032], ["Ga", 0.5055, 0.5014, 0.0003], ["Ga", 0.6882, 0.8333, 0.0006], ["Ga", 0.5036, 0.0045, 0.999], ["Ga", 0.6734, 0.3409, 0.9968], ["Ga", 0.8386, 0.6873, 0.0009], ["Ga", 0.8382, 0.1623, 0.0002], ["N", 0.1723, 0.6672, 0.0111], ["N", 0.337, 0.0, 0.0144], ["N", 0.1609, 0.1613, 0.0122], ["N", 0.3377, 0.5025, 0.013], ["N", 0.5127, 0.8382, 0.011], ["N", 0.5066, 0.3351, 0.0141], ["N", 0.6644, 0.6616, 0.0166], ["N", 0.8369, 0.0039, 0.017], ["N", 0.672, 0.1722, 0.012], ["N", 0.8417, 0.5112, 0.0106], ["N", 0.0105, 0.8348, 0.0167], ["N", 0.0046, 0.3351, 0.0123], ["Ga", 0.1669, 0.6661, 0.0548], ["Ga", 0.3334, 0.9992, 0.0565], ["Ga", 0.1644, 0.1659, 0.0557], ["Ga", 0.334, 0.5007, 0.0556], ["Ga", 0.5021, 0.8339, 0.055], ["Ga", 0.5024, 0.3347, 0.0563], ["Ga", 0.666, 0.6658, 0.0576], ["Ga", 0.8336, 0.0007, 0.0578], ["Ga", 0.6673, 0.1678, 0.0553], ["Ga", 0.8352, 0.5021, 0.0546], ["Ga", 0.0014, 0.8336, 0.0577], ["Ga", 0.001, 0.334, 0.0552], ["N", 0.0, 0.5, 0.0703], ["N", 0.1667, 0.8333, 0.0703], ["N", 0.0, 0.0, 0.0703], ["N", 0.1667, 0.3333, 0.0703], ["N", 0.3333, 0.6667, 0.0703], ["N", 0.3333, 0.1667, 0.0703], ["N", 0.5, 0.5, 0.0703], ["N", 0.6667, 0.8333, 0.0703], ["N", 0.5, 0.0, 0.0703], ["N", 0.6667, 0.3333, 0.0703], ["N", 0.8333, 0.6667, 0.0703], ["N", 0.8333, 0.1667, 0.0703], ["Ga", 0.0, 0.5, 0.1128], ["Ga", 0.1667, 0.8333, 0.1128], ["Ga", 0.0, 0.0, 0.1128], ["Ga", 0.1667, 0.3333, 0.1128], ["Ga", 0.3333, 0.6667, 0.1128], ["Ga", 0.3333, 0.1667, 0.1128], ["Ga", 0.5, 0.5, 0.1128], ["Ga", 0.6667, 0.8333, 0.1128], ["Ga", 0.5, 0.0, 0.1128], ["Ga", 0.6667, 0.3333, 0.1128], ["Ga", 0.8333, 0.6667, 0.1128], ["Ga", 0.8333, 0.1667, 0.1128], ["N", 0.1667, 0.6667, 0.1267], ["N", 0.3333, 1.0, 0.1267], ["N", 0.1667, 0.1667, 0.1267], ["N", 0.3333, 0.5, 0.1267], ["N", 0.5, 0.8333, 0.1267], ["N", 0.5, 0.3333, 0.1267], ["N", 0.6667, 0.6667, 0.1267], ["N", 0.8333, 1.0, 0.1267], ["N", 0.6667, 0.1667, 0.1267], ["N", 0.8333, 0.5, 0.1267], ["N", 0.0, 0.8333, 0.1267], ["N", 1.0, 0.3333, 0.1267], ["Ga", 0.1667, 0.6667, 0.1692], ["Ga", 0.3333, 1.0, 0.1692], ["Ga", 0.1667, 0.1667, 0.1692], ["Ga", 0.3333, 0.5, 0.1692], ["Ga", 0.5, 0.8333, 0.1692], ["Ga", 0.5, 0.3333, 0.1692], ["Ga", 0.6667, 0.6667, 0.1692], ["Ga", 0.8333, 1.0, 0.1692], ["Ga", 0.6667, 0.1667, 0.1692], ["Ga", 0.8333, 0.5, 0.1692], ["Ga", 0.0, 0.8333, 0.1692], ["Ga", 1.0, 0.3333, 0.1692], ["N", 0.0, 0.5, 0.1831], ["N", 0.1667, 0.8333, 0.1831], ["N", 0.0, 0.0, 0.1831], ["N", 0.1667, 0.3333, 0.1831], ["N", 0.3333, 0.6667, 0.1831], ["N", 0.3333, 0.1667, 0.1831], ["N", 0.5, 0.5, 0.1831], ["N", 0.6667, 0.8333, 0.1831], ["N", 0.5, 0.0, 0.1831], ["N", 0.6667, 0.3333, 0.1831], ["N", 0.8333, 0.6667, 0.1831], ["N", 0.8333, 0.1667, 0.1831], ["Ga", 0.0, 0.5, 0.2256], ["Ga", 0.1667, 0.8333, 0.2256], ["Ga", 0.0, 0.0, 0.2256], ["Ga", 0.1667, 0.3333, 0.2256], ["Ga", 0.3333, 0.6667, 0.2256], ["Ga", 0.3333, 0.1667, 0.2256], ["Ga", 0.5, 0.5, 0.2256], ["Ga", 0.6667, 0.8333, 0.2256], ["Ga", 0.5, 0.0, 0.2256], ["Ga", 0.6667, 0.3333, 0.2256], ["Ga", 0.8333, 0.6667, 0.2256], ["Ga", 0.8333, 0.1667, 0.2256], ["N", 0.1667, 0.6667, 0.2395], ["N", 0.3333, 1.0, 0.2395], ["N", 0.1667, 0.1667, 0.2395], ["N", 0.3333, 0.5, 0.2395], ["N", 0.5, 0.8333, 0.2395], ["N", 0.5, 0.3333, 0.2395], ["N", 0.6667, 0.6667, 0.2395], ["N", 0.8333, 1.0, 0.2395], ["N", 0.6667, 0.1667, 0.2395], ["N", 0.8333, 0.5, 0.2395], ["N", 0.0, 0.8333, 0.2395], ["N", 1.0, 0.3333, 0.2395], ["H", 0.3333, 1.0, 0.2616], ["H", 0.1667, 0.1667, 0.2616], ["H", 0.3333, 0.5, 0.2616], ["H", 0.5, 0.8333, 0.2616], ["H", 0.6667, 0.6667, 0.2616], ["H", 0.6667, 0.1667, 0.2616], ["H", 0.8333, 0.5, 0.2616], ["H", 0.0, 0.8333, 0.2616], ["H", 1.0, 0.3333, 0.2616], ["O", 0.4111, 0.8832, 0.8351], ["N", 0.5804, 0.4638, 0.7928], ["Ho", 0.2572, 0.7882, 0.867], ["Ho", 0.3657, 0.3661, 0.6782], ["O", 0.2113, 1.0, 0.7125], ["Ho", 0.9141, 0.4649, 0.8702], ["O", 0.7052, 0.361, 0.9567], ["Zr", 0.74, 0.0663, 0.8034], ["O", 0.9054, 0.932, 0.6464], ["O", 0.7272, 0.266, 0.89], ["Zr", 0.7067, 0.3645, 0.6883], ["Ho", 0.6809, 0.3557, 0.8137], ["O", 0.2473, 0.1348, 0.7929], ["O", 0.8593, 0.1918, 0.6502], ["O", 0.9899, 0.2995, 0.8964], ["O", 0.3673, 0.7009, 0.8949], ["O", 0.6174, 0.8135, 0.6531], ["O", 0.6602, 0.3158, 0.6488], ["O", 0.0361, 0.0312, 0.7542], ["Ho", 0.728, 0.5578, 0.9323], ["O", 0.9377, 0.8039, 0.6958], ["N", 0.4731, 0.236, 0.8382], ["O", 0.8252, 0.2458, 0.8335], ["O", 0.9409, 0.1694, 0.7871], ["O", 0.8349, 0.1214, 0.9607], ["Ho", 0.3587, 0.6926, 0.8071], ["O", 0.2395, 0.7959, 0.7878], ["Ho", 0.5842, 0.4701, 0.7455], ["Ho", 0.0232, 0.0386, 0.8065], ["Ho", 0.3726, 0.356, 0.8156], ["O", 0.0089, 0.4637, 0.9551], ["O", 0.3543, 0.6844, 0.9566], ["O", 0.8527, 0.6377, 0.6474], ["Ho", 0.8315, 0.9428, 0.932], ["O", 0.9093, 0.8049, 0.7937], ["O", 0.5913, 0.8297, 0.7918], ["O", 0.0281, 0.6878, 0.7418], ["Ho", 0.0417, 0.6927, 0.675], ["Ho", 0.5063, 0.2167, 0.8838], ["O", 0.6892, 0.9948, 0.9096], ["O", 0.4437, 0.575, 0.8331], ["Zr", 0.2665, 0.4718, 0.7427], ["Ho", 0.6014, 0.1402, 0.7417], ["O", 0.6441, 0.506, 0.6971], ["Ho", 0.8945, 0.7817, 0.8751], ["Ho", 0.0517, 0.3756, 0.8145], ["O", 0.1852, 0.3199, 0.6496], ["N", 0.311, 0.4253, 0.902], ["Ho", 0.8266, 0.2798, 0.935], ["Zr", 0.9375, 0.4795, 0.7428], ["Ho", 0.507, 0.6063, 0.8798], ["Ho", 0.1481, 0.2249, 0.8839], ["Zr", 0.2521, 0.1305, 0.7472], ["Zr", 0.3822, 0.3541, 0.9346], ["Ho", 0.4806, 0.8645, 0.926], ["Ho", 0.3608, 0.6916, 0.6699], ["Ho", 0.701, 0.0218, 0.6765], ["O", 0.5584, 0.4204, 0.9047], ["Ho", 0.0755, 0.0195, 0.6752], ["N", 0.1587, 0.5774, 0.6446], ["Ho", 0.3663, 0.0181, 0.6774], ["O", 0.057, 0.3855, 0.7355], ["O", 0.9448, 0.4672, 0.7859], ["O", 0.7058, 0.6984, 0.8539], ["O", 0.7271, 0.3839, 0.742], ["O", 0.1532, 0.8652, 0.96], ["O", 0.927, 0.4787, 0.6945], ["O", 0.3163, 0.1657, 0.6542], ["O", 0.4674, 0.0051, 0.9588], ["O", 0.0946, 0.8425, 0.8479], ["O", 0.7824, 0.2033, 0.7087], ["Ho", 0.8165, 0.1151, 0.8732], ["O", 0.3799, 0.0488, 0.7576], ["O", 0.9568, 0.0123, 0.8924], ["O", 0.9034, 0.6128, 0.8998], ["O", 0.2936, 0.5118, 0.6974], ["O", 0.51, 0.9295, 0.7191], ["O", 0.2444, 0.46, 0.7874], ["O", 0.5208, 0.2035, 0.7033], ["O", 0.5377, 0.5071, 0.9604], ["O", 0.4983, 0.5323, 0.6504], ["O", 0.349, 0.1867, 0.9632], ["O", 0.2969, 0.1625, 0.9082], ["Zr", 0.3052, 0.0183, 0.9394], ["O", 0.5034, 0.9777, 0.6514], ["Ho", 0.9116, 0.8104, 0.7426], ["Ho", 0.2769, 0.8293, 0.7406], ["N", 0.8366, 0.8306, 0.973], ["O", 0.218, 0.3597, 0.9582], ["O", 0.8199, 0.9916, 0.8329], ["O", 0.1638, 0.8848, 0.6491], ["O", 0.3814, 0.6861, 0.7501], ["Ho", 0.6753, 0.6869, 0.809], ["Ho", 0.736, 0.7118, 0.6708], ["Ho", 0.0267, 0.6844, 0.8112], ["O", 0.7174, 0.0375, 0.7584], ["O", 0.1349, 0.2393, 0.8369], ["O", 0.3764, 0.9647, 0.9025], ["O", 0.7176, 0.7342, 0.9118], ["N", 0.3489, 0.3415, 0.7361], ["N", 0.1257, 0.5812, 0.8407], ["Ho", 0.9228, 0.1407, 0.736], ["O", 0.256, 0.7783, 0.6936], ["Zr", 0.6011, 0.8357, 0.745], ["O", 0.7632, 0.9191, 0.7129], ["Ho", 0.2041, 0.5129, 0.929], ["Ho", 0.3814, 0.0346, 0.8079], ["Ho", 0.041, 0.3515, 0.6764], ["O", 0.6041, 0.1424, 0.7929], ["O", 0.8363, 0.5389, 0.8371], ["O", 0.6781, 0.6971, 0.749], ["O", 0.0615, 0.1819, 0.6991]]}, "definitions": "The barrier for holes is the channel's valence edge less the insulator's, and that for electrons is the insulator's conduction edge less the channel's. By our own rule, the glass's valence edge passes over one filled level for every 20 anions, which in oxides usually puts it 0.2 to 0.7 eV under the highest, and with nitrogen can put it further. Its conduction edge passes over up to as many empty levels that are spread over fewer than ten atoms.", "notes_on_the_results": {"known_limit": "Against 12 measured cases on GaN and SiC, ten of this method's conduction edges were within about 0.8 eV, as often high as low. MgO's was about 3 eV too low, and that of an oxide of Al and Ti 1.5 eV too high. So a change in the barrier for electrons between insulators was no better than predicting none. Where our DFT code holds a lanthanide's 4f shell in the core, it uses pslibrary's PAW files with an added f projector. That projector was set by agreement with VASP, so a repeat in VASP isn't wholly independent. "}, "run_times": ["r²SCAN and HSE06 on the channel's crystal in our DFT code (4 atoms): 11 s on 16 vCPUs (Intel Xeon).", "melt, quench and vibrations of the glass with PET-MAD, 6 runs (101 atoms): 1,975 to 2,127 s each on 4 vCPUs (AMD EPYC).", "r²SCAN relaxation of the glass in our DFT code, 6 runs (101 atoms): 141 to 811 s each on 16 vCPUs (AMD EPYC, Intel Xeon).", "levels of the glass in our DFT code, once with HSE06 and twice with dielectric-dependent PBE0, 6 runs (101 atoms): 231 to 613 s each on 16 vCPUs (AMD EPYC, Intel Xeon).", "melt and quench of the insulator on the channel with PET-MAD, 10 runs (280 atoms): 1,167 to 1,548 s each on 16 vCPUs (AMD EPYC, Intel Xeon).", "r²SCAN relaxation of the stack in our DFT code, 10 runs (370 atoms): 350 to 778 s each on 16 vCPUs (AMD EPYC, Intel Xeon)."]}